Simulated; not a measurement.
{"formula": "MgRh2O4", "space_group": "Pnma", "property": "orbital make-up of the electronic states", "method": {"name": "r²SCAN, with Löwdin's projections of the states", "program": "our DFT code", "known_error": "In our tests on 61 crystals, our DFT code and VASP agreed within 0.05 eV on a centre and 1 point on a share nine times in ten, but another choice of orbitals often changes a share by 10 to 60% of itself, and typically moves a centre by 0.1 eV, or by 0.3 for an early metal's d and 0.7 for a metal's p."}, "notes": ["Our DFT code projects the states on free atoms' orbitals, made orthogonal by Löwdin's method, and our own script averages over energy, so counts and shares are approximate.", "A shell's centre is the mean energy of the middle 80% of its filled states, over all its element's atoms, and its marks are the means around their 10% and 90% points. Its count includes its share of the bonds, so a formally empty shell has one too.", "What a shell has below the lowest energy that is counted, as in the 2s bands of N, O and F, is left out, so its count can be short.", "Energies are from the valence-band top, and states are counted down to −12 eV. A shell may have gaps between its marks, so its centre is a mean and needn't be a level. Weight in a distant band can pull a mark far out, and the centre too.", "The shares of the highest filled and the lowest empty state are means over any states that are degenerate with them. Those within 0.3 eV can differ, since a flatter band nearby can outweigh that state.", "The rest of the states lies in shells that aren't named, such as most elements' outer s, or in no orbital, as between the atoms. Most metals' empty p shells aren't projected on, so their neighbours' counts and shares take in part of that weight.", "The remaining notes are on the crystal's structure and ground state.", "In our tests on compounds of Rh, Ir, Pd, Pt or Au with oxygen or a halogen, the gap in r²SCAN was typically 30 to 50% narrower than HSE06's, which may itself be too wide."], "structure": {"cell": {"a": 9.072, "b": 2.975, "c": 10.435}, "sites": [["Mg", "4c", 0.236, 0.25, 0.156], ["Rh", "4c", 0.0439, 0.25, 0.3782], ["Rh", "4c", 0.103, 0.25, 0.9017], ["O", "4c", 0.1027, 0.25, 0.5695], ["O", "4c", 0.3143, 0.25, 0.8213], ["O", "4c", 0.3856, 0.25, 0.5479], ["O", "4c", 0.4204, 0.25, 0.2797]], "relaxed_in": "r²SCAN", "starting_structure": "a guess, made by putting other elements into another crystal's structure, and relaxing or resizing it with learned potentials"}, "values": {"filled_shells": {"Rh 4d": {"electrons_per_atom": 7.3, "centre_eV": -2.41, "lower_mark_eV": -6.6, "upper_mark_eV": -0.3}, "O 2p": {"electrons_per_atom": 5.0, "centre_eV": -4.69, "lower_mark_eV": -6.9, "upper_mark_eV": -1.5}}, "shares_within_0.3_eV_of_the_valence_band_top_percent": {"Rh 4d": 70, "O 2p": 27, "the rest": 3}, "shares_within_0.3_eV_of_the_conduction_band_bottom_percent": {"Rh 4d": 65, "O 2p": 19, "the rest": 15}, "shares_of_the_highest_filled_state_percent": {"Rh 4d": 64, "O 2p": 34, "the rest": 3}, "shares_of_the_lowest_empty_state_percent": {"Rh 4d": 66, "O 2p": 15, "the rest": 19}}, "ground_state": {"method": "r²SCAN", "program": "our DFT code", "energy_above_hull_meV_per_atom": 59, "magnetic_order": "none"}, "notes_on_the_results": {"notes": ["The remaining notes are on the crystal's structure and ground state.", "The crystal lies 59 meV per atom above another structure of this formula, a measured one (COD 1539065) in space group Fd-3m."]}, "run_times": {"this_property": ["Our DFT code, r²SCAN single point with density of states (28 atoms, 81 k-points, 684-point k-mesh for the density of states): 76 s on 16 vCPUs (Intel Xeon)."]}}